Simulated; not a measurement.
{"formula": "Ni9CuGa2", "space_group": "P4/mmm", "property": "Bader charges", "method": {"name": "r²SCAN, with Bader's analysis of the density", "program": "our DFT code", "known_error": "In our tests on over 100 crystals, our DFT code's and VASP's mean charges of an element differed by 0.01 e in the median, and by about 0.3 e at most, in perchlorates, where our DFT code's match a calculation with all the electrons."}, "notes": ["Sites are numbered by element in the order of the structure's list, and are given only where an element's atoms differ by 0.05 e or more.", "A Bader charge is not an oxidation state: in a salt it's usually smaller, and in an alloy it also counts how the atoms share the space.", "Our own script averages the atoms' charges, and gives any maximum of the density on a bond between two like atoms of a non-metal or metalloid to those atoms.", "Electrons between the atoms, as in an electride, count as an atom's unless the density has a maximum there.", "The remaining notes are on the crystal's structure and ground state.", "r²SCAN can give a metal moments that are too large, or that the real one lacks, and can choose the wrong order."], "structure": {"cell": {"a": 3.531, "c": 10.548}, "sites": [["Ni", "1a", 0, 0, 0], ["Ni", "2e", 0, 0.5, 0.5], ["Ni", "2g", 0, 0, 0.3324], ["Ni", "4i", 0, 0.5, 0.1641], ["Cu", "1c", 0.5, 0.5, 0], ["Ga", "2h", 0.5, 0.5, 0.3314]], "relaxed_in": "r²SCAN", "starting_structure": "a calculated one from the Alexandria database"}, "values": {"mean_charges_e": {"Ni": -0.11, "Cu": 0.04, "Ga": 0.46}, "charges_of_unlike_sites_e": {"Ni1": -0.03, "Ni2": -0.15, "Ni3": -0.15, "Ni4": -0.08}, "mean_basin_volumes_Å3": {"Ni": 11.0, "Cu": 10.6, "Ga": 10.9}}, "ground_state": {"method": "r²SCAN", "program": "our DFT code", "energy_above_hull_meV_per_atom": 27, "magnetic_order": "ferromagnetic"}, "run_times": {"this_property": ["Our DFT code, r²SCAN single point with Bader charges (12 atoms, 726 k-points, spin-polarised): 49 s on 16 vCPUs (AMD EPYC)."]}}